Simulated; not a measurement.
{"material": "amorphous SiO₂/largely crystalline HfO₂ with an oxide layer of 50% Ag and 50% Tl", "family": "dipole layers between amorphous silica and largely crystalline hafnia", "design": {"dopant": "Ag", "codopant": "Tl", "share": 50}, "added_cations_1e14_per_cm2": {"Ag": 3.63, "Tl": 3.63}, "method": "Learned potentials made this structure. NEP89 quenched the two films, and PET-MAD relaxed them, and then, with every mass set to 25 u, melted the middle of the stack at 5000 K, held it at 3200 K for 4.5 ps, cooled it to 1400 K in 9 ps and then to 100 K, and relaxed it. r²SCAN at 500 eV (PAW, Γ point, dipole correction) then relaxed it for up to 12 steps, towards 0.12 eV/Å. Atoms tagged 0 stayed where the potentials put them, and those tagged 2 moved as one body. The undoped stacks' and crystalline oxides' values were calculated beforehand in the DFT code, with the same PAW files. A threshold shift is the vacuum step of a blank, which is the same stack with a layer of HfO₂, less this stack's.", "check_against_measurements": "This method missed its check: for six elements, differences between mean shifts were 0.32 V off, where 0.25 was allowed and predicting no change gives 0.44. That supports a large change's direction, and not its size. The other quantities are unchecked. No measured shift was compared for Ag. No measured shift was compared for Tl.", "limits": "There is no silicon channel, gate metal or fixed charge, and the layer was put at the interface by hand. The potentials have no explicit long-range electrostatics. PET-MAD's energies favour large dipoles more than r²SCAN's do, so it probably exaggerates differences between layers. The slab's free faces can set its gap. The melt's height is fixed by an assumed volume for each oxide, which the added thickness mostly repeats.", "note": "This is one small glass. Its step scatters from glass to glass by 0.6 to 1.2 V, depending on the layer, so only the mean of many is a prediction. A state's shares are as the DFT code divides it among the atoms, and another division would give other shares.", "zero_of_the_shifts": "The blank only adds HfO₂ to HfO₂, which should shift nothing, yet its vacuum step lies 0.26 ± 0.05 V from that of the stack with no layer, for an unknown cause. So the zero of these shifts is unsure by about that much, and those from the blank were mostly more negative than the measured ones.", "threshold_shift_of_all_cells_V": {"mean": -0.949, "standard_error": 0.081, "cells": 123, "mean_from_the_stack_with_no_layer": -0.672}, "r2SCAN": {"vacuum_step_hafnia_less_silica_eV": -1.067, "slab_gap_eV": 3.074, "highest_filled_state_shares": {"O": 0.42, "Si": 0.02, "Hf": 0.02, "Ag": 0.4, "Tl": 0.14}, "lowest_empty_state_shares": {"O": 0.39, "Si": 0.01, "Hf": 0.08, "Ag": 0.48, "Tl": 0.05}, "threshold_shift_V": -0.347, "largest_force_left_eV_per_angstrom": 0.099, "dopants": {"Ag": {"effective_coordination_number": 3.2, "oxygen_bond_angstrom": 2.329, "share_of_its_oxygens_on_Si": 0.46, "share_of_its_oxygens_on_Hf": 0.62}, "Tl": {"effective_coordination_number": 2.87, "oxygen_bond_angstrom": 2.596, "share_of_its_oxygens_on_Si": 0.5, "share_of_its_oxygens_on_Hf": 0.58}}, "Si_O_Si_bridges": 45, "oxygens_on_one_Si": 6, "O_O_bonds": 0}, "structure_from_the_learned_potentials": {"cell_angstrom": [10.5, 10.5, 29.0], "elements": "O O O O O Si Si O Si Si Si O Si Si O O O Si O Si Si O O Si Si Si O O O O O Si O O O O O O O O Si O O O Si O O O O O O O O Si O O O Si Si O Si Si Si O Si O Si O O O O O Hf O O O Hf O Hf O O O O O O O Hf O O O Hf Hf O O O O Hf O O O O O O Hf Hf O Hf O Hf O O Hf O O Hf Hf O O Hf O Hf O Hf O Hf O Hf O O Hf O Hf O O Hf O O O O O O O Hf Hf Ag Ag Tl Ag O Tl O Ag Tl O Tl O", "tags": "101011000000111100101101001100010011001110100001010111001011010010110110211222221212112212212221212111111112222111222112211211122212121221211211111111111111", "positions_angstrom": [[10.038, 7.532, 10.874], [6.463, 9.793, 5.379], [8.423, 6.202, 12.311], [7.145, 3.904, 5.76], [6.15, 4.972, 12.663], [9.375, 0.809, 9.165], [5.062, 9.721, 6.217], [4.737, 3.018, 6.303], [2.286, 0.317, 6.297], [1.471, 7.931, 7.566], [6.609, 5.971, 8.652], [3.157, 4.156, 8.033], [2.173, 5.396, 12.063], [9.755, 6.025, 11.417], [1.286, 8.175, 9.135], [2.547, 3.898, 12.699], [5.326, 6.929, 8.278], [5.747, 4.28, 6.495], [2.908, 6.555, 12.832], [3.699, 2.698, 7.493], [0.453, 8.76, 10.369], [5.6, 4.849, 16.039], [3.79, 0.089, 5.661], [5.727, 3.389, 15.298], [8.681, 3.822, 6.328], [6.807, 9.943, 8.646], [10.051, 10.068, 9.997], [3.951, 8.202, 10.296], [4.597, 8.189, 6.107], [6.177, 4.528, 8.046], [0.676, 4.201, 8.672], [3.661, 1.804, 10.117], [8.748, 3.639, 7.948], [8.982, 10.395, 5.44], [0.525, 5.483, 12.264], [6.798, 5.899, 10.225], [1.889, 9.407, 7.008], [8.011, 6.479, 7.932], [9.716, 2.24, 9.883], [7.739, 0.694, 9.154], [2.151, 4.166, 9.311], [4.516, 2.015, 8.712], [2.82, 1.417, 13.604], [9.978, 0.842, 7.656], [9.97, 1.032, 6.04], [5.452, 10.163, 7.756], [8.366, 7.775, 5.617], [2.322, 2.716, 10.017], [2.732, 6.909, 7.313], [1.62, 9.148, 11.469], [0.962, 0.732, 5.433], [3.145, 0.281, 10.139], [4.366, 2.272, 11.527], [3.167, 9.45, 11.05], [9.45, 2.54, 5.681], [2.49, 1.681, 7.17], [6.14, 7.574, 12.067], [7.912, 9.303, 5.958], [5.347, 8.586, 11.098], [6.42, 9.181, 10.026], [9.066, 6.73, 6.672], [6.853, 6.107, 11.839], [4.341, 6.862, 6.968], [4.889, 5.607, 6.063], [3.614, 2.627, 12.982], [9.337, 5.275, 5.99], [9.733, 3.737, 9.222], [4.479, 9.64, 12.072], [0.046, 7.358, 7.002], [2.406, 5.304, 10.428], [9.364, 4.866, 10.324], [7.828, 9.237, 7.592], [9.542, 9.32, 22.081], [9.412, 7.888, 17.674], [8.188, 10.455, 14.674], [0.155, 0.57, 21.802], [6.874, 7.57, 23.172], [5.722, 2.32, 23.611], [4.283, 2.318, 22.092], [2.914, 9.312, 23.554], [9.346, 9.394, 19.966], [0.47, 5.821, 23.617], [9.305, 5.839, 20.018], [5.723, 5.824, 23.611], [0.726, 0.408, 18.212], [8.615, 1.013, 17.531], [6.875, 4.071, 23.177], [2.913, 5.815, 23.565], [6.074, 9.929, 16.454], [0.156, 4.069, 21.805], [9.54, 2.321, 22.084], [2.88, 7.463, 19.358], [2.877, 0.569, 21.606], [5.403, 4.068, 21.795], [2.914, 2.311, 23.57], [3.682, 0.523, 17.955], [9.541, 5.821, 22.08], [3.849, 2.288, 20.016], [0.471, 2.318, 23.621], [6.32, 3.708, 18.719], [1.637, 9.078, 19.475], [9.398, 4.058, 17.877], [4.615, 7.51, 17.96], [7.284, 0.964, 15.975], [4.906, 2.293, 18.304], [6.196, 0.879, 18.922], [0.602, 8.946, 17.565], [5.404, 7.567, 21.786], [4.286, 5.816, 22.091], [2.88, 7.556, 21.606], [8.162, 2.324, 23.549], [8.414, 7.586, 19.364], [4.075, 9.33, 19.944], [7.117, 6.096, 18.714], [1.623, 7.566, 23.19], [1.621, 4.065, 23.197], [8.13, 4.07, 21.592], [3.779, 4.052, 17.948], [10.36, 2.241, 17.826], [8.13, 0.574, 21.592], [6.871, 0.571, 23.175], [0.562, 2.423, 16.084], [2.36, 0.502, 19.493], [8.162, 9.321, 23.542], [8.178, 4.257, 19.394], [1.643, 5.843, 19.581], [5.271, 9.483, 18.236], [2.878, 4.058, 21.613], [0.472, 9.318, 23.618], [4.287, 9.317, 22.083], [1.399, 2.568, 19.205], [1.623, 0.566, 23.193], [6.983, 9.023, 19.136], [0.158, 7.571, 21.796], [8.083, 0.416, 19.472], [5.723, 9.32, 23.604], [8.162, 5.824, 23.544], [9.004, 2.28, 19.858], [8.132, 7.568, 21.589], [1.018, 9.454, 15.727], [4.225, 5.746, 19.889], [5.401, 0.57, 21.79], [2.586, 4.149, 19.585], [5.307, 5.533, 18.041], [2.605, 0.917, 15.786], [4.625, 5.976, 14.101], [7.221, 2.772, 12.287], [1.166, 3.456, 14.411], [5.335, 2.152, 16.327], [7.51, 8.167, 15.044], [4.73, 3.228, 14.019], [0.353, 5.71, 17.586], [2.993, 8.244, 15.041], [1.931, 7.445, 17.505], [0.063, 0.379, 13.871], [7.205, 2.807, 14.929]]}, "structure_after_r2SCAN": {"cell_angstrom": [10.5, 10.5, 29.0], "elements": "O O O O O Si Si O Si Si Si O Si Si O O O Si O Si Si O O Si Si Si O O O O O Si O O O O O O O O Si O O O Si O O O O O O O O Si O O O Si Si O Si Si Si O Si O Si O O O O O Hf O O O Hf O Hf O O O O O O O Hf O O O Hf Hf O O O O Hf O O O O O O Hf Hf O Hf O Hf O O Hf O O Hf Hf O O Hf O Hf O Hf O Hf O Hf O O Hf O Hf O O Hf O O O O O O O Hf Hf Ag Ag Tl Ag O Tl O Ag Tl O Tl O", "tags": "101011000000111100101101001100010011001110100001010111001011010010110110211222221212112212212221212111111112222111222112211211122212121221211211111111111111", "positions_angstrom": [[9.982, 7.538, 10.867], [6.463, 9.793, 5.379], [8.368, 6.178, 12.311], [7.145, 3.904, 5.76], [6.107, 4.873, 12.588], [9.377, 0.812, 9.165], [5.062, 9.721, 6.217], [4.737, 3.018, 6.303], [2.286, 0.317, 6.297], [1.471, 7.931, 7.566], [6.609, 5.971, 8.652], [3.157, 4.156, 8.033], [2.084, 5.244, 12.084], [9.699, 6.028, 11.409], [1.266, 8.155, 9.133], [2.302, 3.699, 12.655], [5.326, 6.929, 8.278], [5.747, 4.28, 6.495], [2.904, 6.328, 12.88], [3.699, 2.698, 7.493], [0.429, 8.743, 10.364], [5.33, 4.324, 15.941], [3.79, 0.089, 5.661], [5.433, 2.898, 15.158], [8.681, 3.822, 6.328], [6.807, 9.943, 8.646], [10.05, 10.063, 9.98], [3.934, 8.137, 10.296], [4.597, 8.189, 6.107], [6.177, 4.528, 8.046], [0.676, 4.201, 8.672], [3.579, 1.704, 10.029], [8.748, 3.639, 7.948], [8.982, 10.395, 5.44], [0.462, 5.489, 12.256], [6.804, 5.888, 10.212], [1.889, 9.407, 7.008], [8.011, 6.479, 7.932], [9.714, 2.243, 9.883], [7.738, 0.693, 9.152], [2.142, 4.114, 9.3], [4.516, 2.015, 8.712], [2.564, 1.171, 13.355], [9.978, 0.842, 7.656], [9.97, 1.032, 6.04], [5.452, 10.163, 7.756], [8.366, 7.775, 5.617], [2.246, 2.614, 9.909], [2.732, 6.909, 7.313], [1.608, 9.094, 11.463], [0.962, 0.732, 5.433], [3.093, 0.173, 10.01], [4.229, 2.154, 11.448], [3.143, 9.402, 11.011], [9.45, 2.54, 5.681], [2.49, 1.681, 7.17], [6.083, 7.516, 12.049], [7.912, 9.303, 5.958], [5.329, 8.555, 11.081], [6.407, 9.161, 10.014], [9.066, 6.73, 6.672], [6.805, 6.052, 11.824], [4.341, 6.862, 6.968], [4.889, 5.607, 6.063], [3.37, 2.421, 12.85], [9.337, 5.275, 5.99], [9.731, 3.738, 9.22], [4.462, 9.641, 12.013], [0.046, 7.358, 7.002], [2.397, 5.194, 10.466], [9.339, 4.877, 10.3], [7.828, 9.237, 7.592], [8.916, 8.73, 21.777], [8.826, 7.298, 17.358], [7.718, 9.785, 14.455], [-0.472, -0.02, 21.497], [6.247, 6.979, 22.868], [5.096, 1.729, 23.307], [3.656, 1.728, 21.787], [2.288, 8.721, 23.249], [8.766, 8.806, 19.666], [-0.156, 5.23, 23.313], [8.746, 5.248, 19.712], [5.096, 5.233, 23.307], [0.15, -0.166, 17.929], [8.057, 0.389, 17.245], [6.248, 3.48, 22.873], [2.286, 5.224, 23.261], [5.494, 9.353, 16.18], [-0.471, 3.478, 21.5], [8.913, 1.73, 21.78], [2.275, 6.884, 19.03], [2.25, -0.022, 21.302], [4.776, 3.478, 21.491], [2.287, 1.72, 23.266], [3.106, -0.038, 17.631], [8.914, 5.23, 21.776], [3.248, 1.695, 19.705], [-0.156, 1.727, 23.317], [5.725, 3.121, 18.534], [1.054, 8.496, 19.157], [8.793, 3.45, 17.554], [4.049, 6.932, 17.711], [6.761, 0.33, 15.684], [4.342, 1.719, 18.014], [5.61, 0.29, 18.659], [0.014, 8.382, 17.253], [4.777, 6.976, 21.482], [3.659, 5.226, 21.786], [2.254, 6.966, 21.301], [7.535, 1.733, 23.245], [7.856, 6.996, 19.07], [3.474, 8.771, 19.639], [6.554, 5.512, 18.488], [0.996, 6.975, 22.886], [0.994, 3.475, 22.893], [7.504, 3.48, 21.288], [3.227, 3.475, 17.64], [9.788, 1.654, 17.505], [7.504, -0.016, 21.288], [6.244, -0.02, 22.87], [-0.022, 1.826, 15.744], [1.788, -0.074, 19.179], [7.535, 8.73, 23.238], [7.612, 3.666, 19.101], [1.054, 5.25, 19.204], [4.698, 8.909, 17.964], [2.251, 3.467, 21.309], [-0.155, 8.727, 23.314], [3.661, 8.726, 21.779], [0.812, 2.01, 18.871], [0.996, -0.024, 22.888], [6.419, 8.43, 18.82], [-0.468, 6.98, 21.492], [7.497, -0.173, 19.18], [5.096, 8.73, 23.3], [7.536, 5.233, 23.24], [8.429, 1.69, 19.562], [7.506, 6.977, 21.285], [0.41, 8.977, 15.45], [3.612, 5.155, 19.621], [4.774, -0.02, 21.485], [2.003, 3.567, 19.268], [4.756, 4.966, 17.844], [2.119, 0.321, 15.384], [4.617, 5.735, 14.16], [7.014, 2.65, 12.125], [0.862, 3.002, 14.279], [4.883, 1.626, 16.053], [7.023, 7.526, 14.989], [4.499, 3.013, 13.847], [-0.236, 5.115, 17.145], [2.623, 7.898, 14.865], [1.367, 6.903, 17.17], [-0.505, -0.071, 13.69], [6.869, 2.244, 14.771]]}, "run_times": ["melt and quench of 2 cells with the learned potential PET-MAD, 64 runs (156 atoms): 1,989 to 6,281 s each on 4 vCPUs (AMD EPYC, Intel Xeon).", "r²SCAN relaxation, 124 runs (156 atoms): 122 to 889 s each on 16 vCPUs (AMD EPYC, Intel Xeon).", "HSE06 single point, 4 runs (156 atoms): 450 to 810 s each on 16 vCPUs (AMD EPYC, Intel Xeon)."]}